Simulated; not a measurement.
{"material": "amorphous Zr₄₇Hf₂₉Y₁₉Ti₅ oxide", "nominal_atomic_percent": {"Hf": 9.98, "O": 65.58, "Ti": 1.72, "Y": 6.54, "Zr": 16.18}, "how_its_cells_were_made": "The learned potential PET-MAD-S 1.6 cooled 6 melts of about 99 atoms (starting temperature 4200 to 4500 K) at 91 to 99 K/ps, with its pressure corrected to DFT's, to 45% of their starting temperature, and then to 300 K in a few ps. VASP, in r²SCAN+rVV10 without spin, then relaxed each glass's atoms and volume at 0 K. Springs kept the hot anions from pairing. So fast a quench leaves more disorder than a real glass has, and the composition may really crystallise or unmix.", "cell": "Number 1 of 6. One cell's values scatter about the glass's.", "atoms_in_the_cell": {"Hf": 10, "O": 65, "Ti": 2, "Y": 6, "Zr": 16}, "structure": {"method": "A learned potential's quench, last relaxed in r²SCAN+rVV10 by our DFT code.", "cubic_cell_side_angstrom": 10.481, "positions_angstrom": {"Hf": [[5.47, 4.08, 1.03], [0.59, 7.89, 5.44], [6.84, 6.38, 3.06], [6.46, 1.15, 2.97], [1.52, 6.48, 8.24], [1.4, 1.01, 5.92], [3.46, 9.54, 4.53], [8.61, 5.41, 5.91], [9.71, 3.52, 2.88], [10.14, 6.66, 2.48]], "O": [[3.27, 0.72, 9.77], [9.94, 0.54, 6.47], [3.24, 4.16, 4.57], [1.19, 8.42, 7.41], [8.14, 5.66, 7.8], [6.24, 8.4, 0.02], [7.33, 6.88, 5.17], [7.42, 0.13, 9.9], [6.27, 5.21, 10.04], [7.38, 9.99, 7.1], [9.81, 3.88, 5.0], [5.25, 5.7, 4.34], [5.06, 6.76, 1.82], [4.6, 3.13, 9.59], [6.18, 1.66, 5.07], [6.58, 2.39, 0.71], [3.09, 8.54, 2.68], [8.03, 2.47, 3.19], [3.43, 7.52, 8.1], [8.03, 0.05, 4.24], [3.05, 7.63, 5.19], [8.67, 8.48, 9.33], [5.05, 2.71, 3.02], [7.15, 4.01, 5.76], [10.17, 2.21, 1.29], [6.87, 8.49, 2.68], [4.17, 2.38, 6.63], [5.49, 0.29, 1.2], [1.43, 2.9, 6.6], [9.61, 8.32, 4.01], [8.65, 3.54, 9.77], [3.54, 4.56, 1.7], [3.37, 10.31, 6.47], [9.02, 3.13, 7.28], [1.45, 0.47, 7.86], [4.99, 4.75, 7.13], [2.48, 5.18, 6.94], [0.64, 7.13, 9.9], [1.58, 2.96, 9.34], [9.35, 8.43, 6.53], [8.84, 5.58, 3.58], [6.16, 7.51, 8.05], [5.09, 9.98, 8.5], [8.49, 0.18, 1.79], [3.54, 8.58, 0.06], [1.13, 9.62, 9.76], [8.31, 6.84, 1.33], [0.22, 4.91, 8.88], [5.5, 9.07, 5.61], [1.27, 10.45, 1.76], [10.14, 8.54, 1.61], [1.68, 6.49, 1.62], [1.02, 6.38, 4.09], [6.33, 1.77, 8.06], [1.23, 3.83, 3.24], [1.26, 9.68, 4.68], [10.46, 1.53, 4.11], [6.85, 4.64, 2.22], [0.15, 6.05, 6.45], [2.33, 2.52, 1.18], [9.94, 1.22, 9.33], [2.88, 5.34, 9.55], [2.81, 1.16, 4.31], [4.98, 10.21, 3.44], [10.2, 4.9, 1.3]], "Ti": [[10.12, 3.16, 8.62], [6.9, 9.02, 8.67]], "Y": [[3.28, 6.26, 3.23], [4.87, 6.93, 6.31], [8.97, 5.95, 9.83], [8.52, 1.97, 5.44], [4.8, 6.83, 9.74], [6.8, 3.93, 8.24]], "Zr": [[1.65, 8.47, 0.89], [4.93, 8.9, 1.76], [1.75, 4.51, 0.56], [8.05, 8.86, 0.91], [1.27, 4.54, 5.34], [3.23, 3.59, 7.99], [8.47, 1.69, 0.28], [7.74, 8.89, 5.32], [5.21, 3.65, 5.23], [2.95, 2.69, 3.05], [2.93, 9.56, 8.46], [5.32, 1.17, 9.84], [10.11, 9.77, 8.05], [10.17, 10.29, 3.13], [5.42, 0.56, 6.66], [1.35, 1.16, 10.46]]}}, "density": {"method": "The volume that VASP's r²SCAN+rVV10 gave after the learned potential's quench.", "known_error": "It was 4% from the measured density (root mean square) in 45 oxide glasses and dense films.", "g_per_cm3": 7.09}, "thermal_conductivity": {"method": "Calculated by the harmonic theory of Allen and Feldman, in r²SCAN+rVV10 without spin, by our plane-wave PAW DFT code. That relaxed the cell's atoms again at its volume, to 0.003 eV/Å, and found its force constants by perturbation theory, at 500 eV and Γ. They were interpolated to 4×4×4 wavevectors, with the long-ranged forces of the Born charges. A mode's diffusivity sums its couplings to the others by the heat flux, and we gave that sum's delta function a Gaussian's standard deviation of 1.2 meV, which is four spacings of the lower half of the modes. The modes have Bose–Einstein statistics, and the structure is frozen at every temperature. Anharmonicity, the long free paths of sound waves, any electrons' heat and a film's interfaces are left out.", "known_error": "It usually reads low, and it failed its check on films. For about 55 bulk oxide glasses at room temperature, it gave a median 0.8 of the measured value, and 0.65 to 1.1 for eight in ten. About a quarter of those were measured as diffusivities, which we multiplied by our own heat capacities. For 19 oxide and nitride films the median was 0.8 too, but that range was 0.5 to 1.6, and it predicted the changes between one laboratory's films no better than assuming none. In–Zn and In–Ga–Zn oxides read 0.45 to 0.75, and no oxide of Hf or Zr could be checked. Other temperatures are nearly unchecked, and the cold values can be much lower still, as Si₃N₄'s was at 100 K.", "cautions": ["Some of these results are doubtful; see the notes after them."], "at_300_k_w_per_m_k": 1.04, "along_x_y_and_z_at_300_k_w_per_m_k": [1.02, 1.06, 1.04], "by_temperature_w_per_m_k": {"100 K": 0.469, "150 K": 0.69, "200 K": 0.851, "250 K": 0.963, "300 K": 1.04, "400 K": 1.14, "500 K": 1.19, "600 K": 1.22}, "notes_on_the_results": {"cautions": ["In this cell, the Bragg reflections are near or over our limit for a glass, so there may be some crystalline order."]}}, "dielectric_response": {"method": "Perturbation theory in r²SCAN+rVV10 by our DFT code, on a shifted 2×2×2 mesh, with the ions' part from the harmonic modes at Γ. One soft mode can dominate that part in a cell.", "known_error": "These weren't themselves checked against measurements. In 356 oxide cells both constants were a median 2% above those of a method in VASP, whose static constant erred by about 25% against measured oxides. That one was 1.6 to 1.8 times too high for five of nine films with much La or Zr, and only 0.4 to 0.6 of the four highest measured constants, those of Nb₂O₅, SrTa₂O₆, LaLuO₃ and a bismuth borate.", "electronic_dielectric_constant": 4.85, "static_dielectric_constant": 26.4, "mean_born_charges_e": {"Hf": 5.18, "O": -2.57, "Ti": 4.63, "Y": 3.99, "Zr": 5.14}}, "run_times": ["r²SCAN+rVV10 relaxation, perturbation theory with a field and Allen–Feldman sums in our DFT code (99 atoms): 604 s on 16 vCPUs (AMD EPYC)."]}